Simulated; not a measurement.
{"series": "A molecule breaks one of a surface atom's bonds (the etchant: H₂O; the surface: α-cristobalite SiO₂(101) with 4.9 NH₂ per nm²; the site: 1; the bond: to *O (a back bond); the atom's end groups: (OH)₂; the atom's bonds to the solid: 2; the earlier steps: 1 × H₂O)", "what_changes": "the proton's relay", "about": "These values are gathered from the members' own records, and the series may have further members that aren't given here. A pair of members is compared in the methods that have both. The methods disagree on it if two put it in opposite orders, each by more than any stated margin, and it's otherwise too close to tell if one is within that margin. Signs are counted likewise. A percentage is null where the mean size is within the margin. Agreement between methods doesn't show that they're right.", "quantities": [{"quantity": "the barrier from the lowest earlier minimum on the surface to the saddle, in eV", "methods_and_checks": ["Plane-wave PAW DFT on slabs in VASP 6.6.1, with no zero-point terms. A learned potential proposed the structures, r²SCAN+rVV10 converged them, and any other method is a single point on those. Where 17 saddles from the same search were set against experiments, mostly for small molecules on silicon and metals, r²SCAN+rVV10's energy from the gas was off by 0.38 eV on average (70% of their mean size), and too low in 16. Against seven measured activation energies of eliminations from silanes, halodisilanes and germanes in the gas, r²SCAN+rVV10 with zero-point terms was off by 0.18 eV on average (8%), and missed our mark on the changes between like reactions (0.28 eV off, or about 100% of their mean size). On those molecules ωB97M-V (7%) and CCSD(T) (5%) met our marks. The highest step of one atom's removal didn't predict the measured activation energies of eight whole etches of Si and SiO₂, and missed our mark. Three of those, all by halogens or their atoms, had a stage for which no path to a stable product was found, and the other five were off by 0.8 eV on average (about 80%). These checks, and any counts of repeated searches, are from calculations in our DFT code, another code. The quickest 26 of 28 steps that were searched afresh in both codes had the same sort of outcome, though in one a search found only a part of the path. Their r²SCAN+rVV10 barriers and other energies differed by a mean 0.018 eV (under 2%), and by at most 0.05 eV but for two reaction energies (0.13 and 0.28 eV), whose searches probably found different products. The other 2 weren't compared. RPBE has no dispersion term, so can put a state that dispersion binds, as it does a large adsorbed molecule, far too high. The methods' agreement is therefore also counted without it. A value “on a cluster” is a hybrid's on the slab, corrected to the named method on a cluster that is cut from it, and so isn't independent of that hybrid's."], "members": [{"member": "H₂O", "note": "Its own record lists a doubt.", "r²SCAN+rVV10": 1.01, "CCSD(T) on a cluster": 1.22, "HSE06-D3(BJ)": 1.12, "rev-vdW-DF2": 0.96, "RPBE": 1.34, "ωB97M-V on a cluster": 1.14}, {"member": "a group of the surface", "note": "Its own record lists a doubt.", "r²SCAN+rVV10": 1.18, "CCSD(T) on a cluster": 1.31, "HSE06-D3(BJ)": 1.26, "rev-vdW-DF2": 1.12, "RPBE": 1.18, "ωB97M-V on a cluster": 1.25}, {"member": "none", "note": "Its own record lists a doubt.", "r²SCAN+rVV10": 1.52, "CCSD(T) on a cluster": 1.67, "HSE06-D3(BJ)": 1.57, "rev-vdW-DF2": 1.41, "RPBE": 1.43, "ωB97M-V on a cluster": 1.58}], "agreement": {"margin": 0.03, "all methods but CCSD(T) on a cluster and RPBE and ωB97M-V on a cluster": {"on_each_member's_sign": {"agree": 3, "disagree": 0}, "on_each_pair's_order": {"agree": 3, "disagree": 0}}, "all methods": {"on_each_member's_sign": {"agree": 3, "disagree": 0}, "on_each_pair's_order": {"agree": 2, "disagree": 1}}, "HSE06-D3(BJ) against r²SCAN+rVV10": {"on_each_member's_sign": {"agree": 3, "disagree": 0}, "on_each_pair's_order": {"agree": 3, "disagree": 0}, "mean_difference": 0.08, "mean_absolute_difference_as_percent_of_the_mean_size": 6.5, "mean_absolute_difference_in_changes_between_members_as_percent_of_their_mean_size": 11.8}, "rev-vdW-DF2 against r²SCAN+rVV10": {"on_each_member's_sign": {"agree": 3, "disagree": 0}, "on_each_pair's_order": {"agree": 3, "disagree": 0}, "mean_difference": -0.0733, "mean_absolute_difference_as_percent_of_the_mean_size": 5.9, "mean_absolute_difference_in_changes_between_members_as_percent_of_their_mean_size": 11.8}, "CCSD(T) on a cluster against r²SCAN+rVV10": {"on_each_member's_sign": {"agree": 3, "disagree": 0}, "on_each_pair's_order": {"agree": 3, "disagree": 0}, "mean_difference": 0.163, "mean_absolute_difference_as_percent_of_the_mean_size": 13.2, "mean_absolute_difference_in_changes_between_members_as_percent_of_their_mean_size": 15.7}, "RPBE against r²SCAN+rVV10": {"on_each_member's_sign": {"agree": 3, "disagree": 0}, "on_each_pair's_order": {"agree": 2, "disagree": 1}, "mean_difference": 0.08, "mean_absolute_difference_as_percent_of_the_mean_size": 11.3, "mean_absolute_difference_in_changes_between_members_as_percent_of_their_mean_size": 82.4}, "ωB97M-V on a cluster against r²SCAN+rVV10": {"on_each_member's_sign": {"agree": 3, "disagree": 0}, "on_each_pair's_order": {"agree": 3, "disagree": 0}, "mean_difference": 0.0867, "mean_absolute_difference_as_percent_of_the_mean_size": 7.0, "mean_absolute_difference_in_changes_between_members_as_percent_of_their_mean_size": 13.7}}}, {"quantity": "the largest rise on the whole way from the reactants to the products, any desorption included, in eV", "methods_and_checks": ["Plane-wave PAW DFT on slabs in VASP 6.6.1, with no zero-point terms. A learned potential proposed the structures, r²SCAN+rVV10 converged them, and any other method is a single point on those. Where 17 saddles from the same search were set against experiments, mostly for small molecules on silicon and metals, r²SCAN+rVV10's energy from the gas was off by 0.38 eV on average (70% of their mean size), and too low in 16. Against seven measured activation energies of eliminations from silanes, halodisilanes and germanes in the gas, r²SCAN+rVV10 with zero-point terms was off by 0.18 eV on average (8%), and missed our mark on the changes between like reactions (0.28 eV off, or about 100% of their mean size). On those molecules ωB97M-V (7%) and CCSD(T) (5%) met our marks. The highest step of one atom's removal didn't predict the measured activation energies of eight whole etches of Si and SiO₂, and missed our mark. Three of those, all by halogens or their atoms, had a stage for which no path to a stable product was found, and the other five were off by 0.8 eV on average (about 80%). These checks, and any counts of repeated searches, are from calculations in our DFT code, another code. The quickest 26 of 28 steps that were searched afresh in both codes had the same sort of outcome, though in one a search found only a part of the path. Their r²SCAN+rVV10 barriers and other energies differed by a mean 0.018 eV (under 2%), and by at most 0.05 eV but for two reaction energies (0.13 and 0.28 eV), whose searches probably found different products. The other 2 weren't compared. RPBE has no dispersion term, so can put a state that dispersion binds, as it does a large adsorbed molecule, far too high. The methods' agreement is therefore also counted without it. A value “on a cluster” is a hybrid's on the slab, corrected to the named method on a cluster that is cut from it, and so isn't independent of that hybrid's."], "members": [{"member": "H₂O", "note": "Its own record lists a doubt. It includes the relay's own desorption. In r²SCAN+rVV10 its surface after the step lies 0.38 eV above the lowest product found, so a better way to the gas may need up to that much less.", "r²SCAN+rVV10": 1.28, "CCSD(T) on a cluster": 1.22, "HSE06-D3(BJ)": 1.22, "rev-vdW-DF2": 1.22, "RPBE": 1.34, "ωB97M-V on a cluster": 1.17}, {"member": "a group of the surface", "note": "Its own record lists a doubt.", "r²SCAN+rVV10": 1.18, "CCSD(T) on a cluster": 1.31, "HSE06-D3(BJ)": 1.26, "rev-vdW-DF2": 1.12, "RPBE": 1.18, "ωB97M-V on a cluster": 1.25}, {"member": "none", "note": "Its own record lists a doubt.", "r²SCAN+rVV10": 1.52, "CCSD(T) on a cluster": 1.67, "HSE06-D3(BJ)": 1.57, "rev-vdW-DF2": 1.41, "RPBE": 1.43, "ωB97M-V on a cluster": 1.58}], "agreement": {"margin": 0.03, "all methods but CCSD(T) on a cluster and RPBE and ωB97M-V on a cluster": {"on_each_member's_sign": {"agree": 3, "disagree": 0}, "on_each_pair's_order": {"agree": 2, "disagree": 1}}, "all methods": {"on_each_member's_sign": {"agree": 3, "disagree": 0}, "on_each_pair's_order": {"agree": 2, "disagree": 1}}, "HSE06-D3(BJ) against r²SCAN+rVV10": {"on_each_member's_sign": {"agree": 3, "disagree": 0}, "on_each_pair's_order": {"agree": 2, "disagree": 1}, "mean_difference": 0.0233, "mean_absolute_difference_as_percent_of_the_mean_size": 4.8, "mean_absolute_difference_in_changes_between_members_as_percent_of_their_mean_size": 41.2}, "rev-vdW-DF2 against r²SCAN+rVV10": {"on_each_member's_sign": {"agree": 3, "disagree": 0}, "on_each_pair's_order": {"agree": 3, "disagree": 0}, "mean_difference": -0.0767, "mean_absolute_difference_as_percent_of_the_mean_size": 5.8, "mean_absolute_difference_in_changes_between_members_as_percent_of_their_mean_size": 14.7}, "CCSD(T) on a cluster against r²SCAN+rVV10": {"on_each_member's_sign": {"agree": 3, "disagree": 0}, "on_each_pair's_order": {"agree": 2, "disagree": 1}, "mean_difference": 0.0733, "mean_absolute_difference_as_percent_of_the_mean_size": 8.5, "mean_absolute_difference_in_changes_between_members_as_percent_of_their_mean_size": 61.8}, "RPBE against r²SCAN+rVV10": {"on_each_member's_sign": {"agree": 3, "disagree": 0}, "on_each_pair's_order": {"agree": 3, "disagree": 0}, "mean_difference": -0.01, "mean_absolute_difference_as_percent_of_the_mean_size": 3.8, "mean_absolute_difference_in_changes_between_members_as_percent_of_their_mean_size": 44.1}, "ωB97M-V on a cluster against r²SCAN+rVV10": {"on_each_member's_sign": {"agree": 3, "disagree": 0}, "on_each_pair's_order": {"agree": 2, "disagree": 1}, "mean_difference": 0.00667, "mean_absolute_difference_as_percent_of_the_mean_size": 6.0, "mean_absolute_difference_in_changes_between_members_as_percent_of_their_mean_size": 52.9}}}, {"quantity": "the saddle's energy from the gas, in eV", "methods_and_checks": ["Plane-wave PAW DFT on slabs in VASP 6.6.1, with no zero-point terms. A learned potential proposed the structures, r²SCAN+rVV10 converged them, and any other method is a single point on those. Where 17 saddles from the same search were set against experiments, mostly for small molecules on silicon and metals, r²SCAN+rVV10's energy from the gas was off by 0.38 eV on average (70% of their mean size), and too low in 16. Against seven measured activation energies of eliminations from silanes, halodisilanes and germanes in the gas, r²SCAN+rVV10 with zero-point terms was off by 0.18 eV on average (8%), and missed our mark on the changes between like reactions (0.28 eV off, or about 100% of their mean size). On those molecules ωB97M-V (7%) and CCSD(T) (5%) met our marks. The highest step of one atom's removal didn't predict the measured activation energies of eight whole etches of Si and SiO₂, and missed our mark. Three of those, all by halogens or their atoms, had a stage for which no path to a stable product was found, and the other five were off by 0.8 eV on average (about 80%). These checks, and any counts of repeated searches, are from calculations in our DFT code, another code. The quickest 26 of 28 steps that were searched afresh in both codes had the same sort of outcome, though in one a search found only a part of the path. Their r²SCAN+rVV10 barriers and other energies differed by a mean 0.018 eV (under 2%), and by at most 0.05 eV but for two reaction energies (0.13 and 0.28 eV), whose searches probably found different products. The other 2 weren't compared. RPBE has no dispersion term, so can put a state that dispersion binds, as it does a large adsorbed molecule, far too high. The methods' agreement is therefore also counted without it. A value “on a cluster” is a hybrid's on the slab, corrected to the named method on a cluster that is cut from it, and so isn't independent of that hybrid's."], "members": [{"member": "H₂O", "note": "Its own record lists a doubt.", "r²SCAN+rVV10": -0.21, "CCSD(T) on a cluster": 0.2, "HSE06-D3(BJ)": 0.05, "rev-vdW-DF2": -0.09, "RPBE": 1.03, "ωB97M-V on a cluster": 0.1}, {"member": "a group of the surface", "note": "Its own record lists a doubt.", "r²SCAN+rVV10": 0.62, "CCSD(T) on a cluster": 0.84, "HSE06-D3(BJ)": 0.76, "rev-vdW-DF2": 0.64, "RPBE": 1.12, "ωB97M-V on a cluster": 0.78}, {"member": "none", "note": "Its own record lists a doubt.", "r²SCAN+rVV10": 0.96, "CCSD(T) on a cluster": 1.2, "HSE06-D3(BJ)": 1.07, "rev-vdW-DF2": 0.93, "RPBE": 1.37, "ωB97M-V on a cluster": 1.1}], "agreement": {"margin": 0.03, "all methods but CCSD(T) on a cluster and RPBE and ωB97M-V on a cluster": {"on_each_member's_sign": {"agree": 2, "disagree": 1}, "on_each_pair's_order": {"agree": 3, "disagree": 0}}, "all methods": {"on_each_member's_sign": {"agree": 2, "disagree": 1}, "on_each_pair's_order": {"agree": 3, "disagree": 0}}, "HSE06-D3(BJ) against r²SCAN+rVV10": {"on_each_member's_sign": {"agree": 2, "disagree": 1}, "on_each_pair's_order": {"agree": 3, "disagree": 0}, "mean_difference": 0.17, "mean_absolute_difference_as_percent_of_the_mean_size": 28.5, "mean_absolute_difference_in_changes_between_members_as_percent_of_their_mean_size": 12.8}, "rev-vdW-DF2 against r²SCAN+rVV10": {"on_each_member's_sign": {"agree": 3, "disagree": 0}, "on_each_pair's_order": {"agree": 3, "disagree": 0}, "mean_difference": 0.0367, "mean_absolute_difference_as_percent_of_the_mean_size": 9.5, "mean_absolute_difference_in_changes_between_members_as_percent_of_their_mean_size": 12.8}, "CCSD(T) on a cluster against r²SCAN+rVV10": {"on_each_member's_sign": {"agree": 2, "disagree": 1}, "on_each_pair's_order": {"agree": 3, "disagree": 0}, "mean_difference": 0.29, "mean_absolute_difference_as_percent_of_the_mean_size": 48.6, "mean_absolute_difference_in_changes_between_members_as_percent_of_their_mean_size": 16.2}, "RPBE against r²SCAN+rVV10": {"on_each_member's_sign": {"agree": 2, "disagree": 1}, "on_each_pair's_order": {"agree": 3, "disagree": 0}, "mean_difference": 0.717, "mean_absolute_difference_as_percent_of_the_mean_size": 120.1, "mean_absolute_difference_in_changes_between_members_as_percent_of_their_mean_size": 70.9}, "ωB97M-V on a cluster against r²SCAN+rVV10": {"on_each_member's_sign": {"agree": 2, "disagree": 1}, "on_each_pair's_order": {"agree": 3, "disagree": 0}, "mean_difference": 0.203, "mean_absolute_difference_as_percent_of_the_mean_size": 34.1, "mean_absolute_difference_in_changes_between_members_as_percent_of_their_mean_size": 14.5}}}, {"quantity": "the adsorption energy, in eV", "methods_and_checks": ["Plane-wave PAW DFT on slabs in VASP 6.6.1, with no zero-point terms. A learned potential proposed the structures, r²SCAN+rVV10 converged them, and any other method is a single point on those. Where 17 saddles from the same search were set against experiments, mostly for small molecules on silicon and metals, r²SCAN+rVV10's energy from the gas was off by 0.38 eV on average (70% of their mean size), and too low in 16. Against seven measured activation energies of eliminations from silanes, halodisilanes and germanes in the gas, r²SCAN+rVV10 with zero-point terms was off by 0.18 eV on average (8%), and missed our mark on the changes between like reactions (0.28 eV off, or about 100% of their mean size). On those molecules ωB97M-V (7%) and CCSD(T) (5%) met our marks. The highest step of one atom's removal didn't predict the measured activation energies of eight whole etches of Si and SiO₂, and missed our mark. Three of those, all by halogens or their atoms, had a stage for which no path to a stable product was found, and the other five were off by 0.8 eV on average (about 80%). These checks, and any counts of repeated searches, are from calculations in our DFT code, another code. The quickest 26 of 28 steps that were searched afresh in both codes had the same sort of outcome, though in one a search found only a part of the path. Their r²SCAN+rVV10 barriers and other energies differed by a mean 0.018 eV (under 2%), and by at most 0.05 eV but for two reaction energies (0.13 and 0.28 eV), whose searches probably found different products. The other 2 weren't compared. RPBE has no dispersion term, so can put a state that dispersion binds, as it does a large adsorbed molecule, far too high. The methods' agreement is therefore also counted without it. A value “on a cluster” is a hybrid's on the slab, corrected to the named method on a cluster that is cut from it, and so isn't independent of that hybrid's."], "members": [{"member": "H₂O", "note": "Its own record lists a doubt.", "r²SCAN+rVV10": -1.21, "CCSD(T) on a cluster": -1.02, "HSE06-D3(BJ)": -1.07, "rev-vdW-DF2": -1.06, "RPBE": -0.31, "ωB97M-V on a cluster": -1.04}, {"member": "a group of the surface", "note": "Its own record lists a doubt.", "r²SCAN+rVV10": -0.56, "CCSD(T) on a cluster": -0.47, "HSE06-D3(BJ)": -0.5, "rev-vdW-DF2": -0.48, "RPBE": -0.06, "ωB97M-V on a cluster": -0.47}, {"member": "none", "note": "Its own record lists a doubt.", "r²SCAN+rVV10": -0.56, "CCSD(T) on a cluster": -0.47, "HSE06-D3(BJ)": -0.5, "rev-vdW-DF2": -0.48, "RPBE": -0.06, "ωB97M-V on a cluster": -0.48}], "agreement": {"margin": 0.03, "all methods but CCSD(T) on a cluster and RPBE and ωB97M-V on a cluster": {"on_each_member's_sign": {"agree": 3, "disagree": 0}, "on_each_pair's_order": {"agree": 2, "disagree": 0, "too_close_to_tell": 1}}, "all methods": {"on_each_member's_sign": {"agree": 3, "disagree": 0}, "on_each_pair's_order": {"agree": 2, "disagree": 0, "too_close_to_tell": 1}}, "HSE06-D3(BJ) against r²SCAN+rVV10": {"on_each_member's_sign": {"agree": 3, "disagree": 0}, "on_each_pair's_order": {"agree": 2, "disagree": 0, "too_close_to_tell": 1}, "mean_difference": 0.0867, "mean_absolute_difference_as_percent_of_the_mean_size": 11.2, "mean_absolute_difference_in_changes_between_members_as_percent_of_their_mean_size": 12.3}, "rev-vdW-DF2 against r²SCAN+rVV10": {"on_each_member's_sign": {"agree": 3, "disagree": 0}, "on_each_pair's_order": {"agree": 2, "disagree": 0, "too_close_to_tell": 1}, "mean_difference": 0.103, "mean_absolute_difference_as_percent_of_the_mean_size": 13.3, "mean_absolute_difference_in_changes_between_members_as_percent_of_their_mean_size": 10.8}, "CCSD(T) on a cluster against r²SCAN+rVV10": {"on_each_member's_sign": {"agree": 3, "disagree": 0}, "on_each_pair's_order": {"agree": 2, "disagree": 0, "too_close_to_tell": 1}, "mean_difference": 0.123, "mean_absolute_difference_as_percent_of_the_mean_size": 15.9, "mean_absolute_difference_in_changes_between_members_as_percent_of_their_mean_size": 15.4}, "RPBE against r²SCAN+rVV10": {"on_each_member's_sign": {"agree": 3, "disagree": 0}, "on_each_pair's_order": {"agree": 2, "disagree": 0, "too_close_to_tell": 1}, "mean_difference": 0.633, "mean_absolute_difference_as_percent_of_the_mean_size": 81.5, "mean_absolute_difference_in_changes_between_members_as_percent_of_their_mean_size": 61.5}, "ωB97M-V on a cluster against r²SCAN+rVV10": {"on_each_member's_sign": {"agree": 3, "disagree": 0}, "on_each_pair's_order": {"agree": 2, "disagree": 0, "too_close_to_tell": 1}, "mean_difference": 0.113, "mean_absolute_difference_as_percent_of_the_mean_size": 14.6, "mean_absolute_difference_in_changes_between_members_as_percent_of_their_mean_size": 13.8}}}, {"quantity": "the reaction energy, in eV", "methods_and_checks": ["Plane-wave PAW DFT on slabs in VASP 6.6.1, with no zero-point terms. A learned potential proposed the structures, r²SCAN+rVV10 converged them, and any other method is a single point on those. Where 17 saddles from the same search were set against experiments, mostly for small molecules on silicon and metals, r²SCAN+rVV10's energy from the gas was off by 0.38 eV on average (70% of their mean size), and too low in 16. Against seven measured activation energies of eliminations from silanes, halodisilanes and germanes in the gas, r²SCAN+rVV10 with zero-point terms was off by 0.18 eV on average (8%), and missed our mark on the changes between like reactions (0.28 eV off, or about 100% of their mean size). On those molecules ωB97M-V (7%) and CCSD(T) (5%) met our marks. The highest step of one atom's removal didn't predict the measured activation energies of eight whole etches of Si and SiO₂, and missed our mark. Three of those, all by halogens or their atoms, had a stage for which no path to a stable product was found, and the other five were off by 0.8 eV on average (about 80%). These checks, and any counts of repeated searches, are from calculations in our DFT code, another code. The quickest 26 of 28 steps that were searched afresh in both codes had the same sort of outcome, though in one a search found only a part of the path. Their r²SCAN+rVV10 barriers and other energies differed by a mean 0.018 eV (under 2%), and by at most 0.05 eV but for two reaction energies (0.13 and 0.28 eV), whose searches probably found different products. The other 2 weren't compared. RPBE has no dispersion term, so can put a state that dispersion binds, as it does a large adsorbed molecule, far too high. The methods' agreement is therefore also counted without it. A value “on a cluster” is a hybrid's on the slab, corrected to the named method on a cluster that is cut from it, and so isn't independent of that hybrid's. A relay comes back unchanged, so it can't change this energy. Any differences here only show which forms of the surface and the product each case's search found."], "members": [{"member": "H₂O", "note": "Its own record lists a doubt. It's to the lowest product found, which is at another bond or site than the path. The path's own is +0.06 eV in r²SCAN+rVV10.", "r²SCAN+rVV10": -0.31, "HSE06-D3(BJ)": -0.24, "rev-vdW-DF2": -0.28, "RPBE": -0.12}, {"member": "a group of the surface", "note": "Its own record lists a doubt. It's to the lowest product found. The path's own is -0.22 eV in r²SCAN+rVV10.", "r²SCAN+rVV10": -0.31, "HSE06-D3(BJ)": -0.24, "rev-vdW-DF2": -0.28, "RPBE": -0.12}, {"member": "none", "note": "Its own record lists a doubt. It's to the lowest product found, which is at another bond or site than the path. The path's own is +0.05 eV in r²SCAN+rVV10.", "r²SCAN+rVV10": -0.31, "HSE06-D3(BJ)": -0.23, "rev-vdW-DF2": -0.28, "RPBE": -0.12}], "agreement": {"margin": 0.03, "all methods but RPBE": {"on_each_member's_sign": {"agree": 3, "disagree": 0}, "on_each_pair's_order": {"agree": 0, "disagree": 0, "too_close_to_tell": 3}}, "all methods": {"on_each_member's_sign": {"agree": 3, "disagree": 0}, "on_each_pair's_order": {"agree": 0, "disagree": 0, "too_close_to_tell": 3}}, "HSE06-D3(BJ) against r²SCAN+rVV10": {"on_each_member's_sign": {"agree": 3, "disagree": 0}, "on_each_pair's_order": {"agree": 0, "disagree": 0, "too_close_to_tell": 3}, "mean_difference": 0.0733, "mean_absolute_difference_as_percent_of_the_mean_size": 23.7, "mean_absolute_difference_in_changes_between_members_as_percent_of_their_mean_size": null}, "rev-vdW-DF2 against r²SCAN+rVV10": {"on_each_member's_sign": {"agree": 3, "disagree": 0}, "on_each_pair's_order": {"agree": 0, "disagree": 0, "too_close_to_tell": 3}, "mean_difference": 0.03, "mean_absolute_difference_as_percent_of_the_mean_size": 9.7, "mean_absolute_difference_in_changes_between_members_as_percent_of_their_mean_size": null}, "RPBE against r²SCAN+rVV10": {"on_each_member's_sign": {"agree": 3, "disagree": 0}, "on_each_pair's_order": {"agree": 0, "disagree": 0, "too_close_to_tell": 3}, "mean_difference": 0.19, "mean_absolute_difference_as_percent_of_the_mean_size": 61.3, "mean_absolute_difference_in_changes_between_members_as_percent_of_their_mean_size": null}}}]}